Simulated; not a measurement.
{"formula": "MgSnP2", "space_group": "I-42d", "property": "band gap under pressure", "method": {"name": "r²SCAN, from cells of slightly less and more volume with the shape and atoms relaxed, at 0 K", "program": "dft", "known_error": "In our tests of r²SCAN on nine mostly stiff crystals without moments, the gap's dE/d ln V was on average 1.0 eV from the measured one and its dE/dP 7 meV per GPa, though a soft crystal's error per GPa can be many times that."}, "notes": ["The slopes leave out spin–orbit coupling, which can change them.", "The remaining notes are on the crystal's structure and ground state.", "The gap in r²SCAN is typically 20 to 30% too narrow, by our tests."], "values": {"gap_slope_with_pressure_meV_per_GPa": 86.6, "gap_slope_with_log_volume_eV": -5.44, "least_direct_gap_slope_with_log_volume_eV": -5.44, "hydrostatic_bulk_modulus_GPa": 62.9}, "structure": {"cell": {"a": 5.901, "c": 11.494}, "sites": [["Mg", "4a", 0, 0, 0], ["Sn", "4b", 0, 0, 0.5], ["P", "8d", 0.2538, 0.25, 0.125]], "relaxed_in": "r²SCAN", "starting_structure": "a calculated one from the Materials Project"}, "ground_state": {"method": "r²SCAN", "program": "dft", "energy_above_hull_meV_per_atom": 0, "band_gap_eV": 1.76, "band_gap_with_spin_orbit_eV": 1.76, "magnetic_order": "none"}, "notes_on_the_results": {"notes": ["With 2% less and more volume (steps of 0.02 in ln V), and the shape and atoms relaxed, the pressure changes by +1.31 and −1.20 GPa, which is a bulk modulus of 62.9 GPa. Each 1% of volume changes a by 0.34% and c by 0.33%.", "The r²SCAN gap changes by +109 meV when squeezed and by −108 meV when stretched, so dE/d ln V is −5.44 eV and dE/dP is 86.6 meV per GPa.", "The gap stays direct, so the least direct gap has nearly the same slope."]}, "run_times": {"this_property": ["r²SCAN relaxation in a fixed cell, 5 runs (8 atoms, 200 k-points): from 8 s (1 step) to 41 s (3 steps) on 4 vCPUs (AMD EPYC), summing to 2.0 min.", "r²SCAN single point with band energies, 3 runs (8 atoms, 75 k-points, bands at 37 k-points): 6 to 17 s each on 4 vCPUs (AMD EPYC), summing to 30 s.", "Together these used 10 vCPU-minutes."]}}